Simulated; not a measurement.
{"formula": "LaCu4", "space_group": "I-4m2", "property": "relaxed structure and formation energy", "method": {"name": "r²SCAN", "program": "dft", "known_error": "On alloys and other crystals with few anions or none in our tests, it missed measured formation enthalpies by 0.05 eV per atom and volumes by 1.5% on average. Its competing phases and elements may have used any of our builds. Put on one zero, their energies agreed within 0.13 meV per atom in nine of ten, but about one magnetic run in fifty ended in another state."}, "notes": ["A learned potential took the relaxation's first steps, and DFT finished it. No distortion of lower symmetry was looked for, except any that an order of spins or orbitals brings, so the crystal may be unstable against one.", "The hull is built from a list of measured and predicted phases of these elements, in the same method. Most of those were relaxed by a learned potential and then loosely by DFT, which in a few left the potential's cell as it was.", "In our tests the cohesive energies of 22 transition metals missed by 0.4 eV per atom on average, and a compound carries its elements' errors in proportion.", "The states at the Fermi level are averaged over about 0.1 eV.", "A label such as La1 counts that element's sites, in the structure's order.", "The formation energy is relative to double hcp La and fcc Cu.", "Our list of phases has no other structure of this formula, so none was compared."], "values": {"formation_energy_eV_per_atom": -0.141, "energy_above_hull_meV_per_atom": 8, "cohesive_energy_eV_per_atom": 4.04, "band_gap_eV": 0.0, "states_at_fermi_level_per_eV_per_atom": 0.45, "unenhanced_sommerfeld_coefficient_mJ_per_K2_per_mol_of_atoms": 1.06, "density_g_per_cm3": 7.88, "volume_Å3_per_atom": 16.57, "magnetic_order": "none", "dimensions_of_bonding": 3, "is_polar": false, "nearest_neighbours_Å": {"Cu–Cu": 2.41, "La–Cu": 2.93}, "neighbours": {"La1": "16 Cu (4 at 2.93, 4 at 3.08 and 8 at 3.44 Å) and 2 La at 3.92 Å", "La2": "16 Cu at 3.01 to 3.44 Å and 3 La (2 at 3.87 and 1 at 3.92 Å)", "La3": "16 Cu at 3.05 to 3.28 Å", "La4": "16 Cu at 2.99 to 3.28 Å and 1 La at 3.87 Å", "Cu1": "6 Cu (2 at 2.43, 2 at 2.53 and 2 at 2.69 Å) and 5 La (1 at 3.08 and 4 at 3.28 Å)", "Cu2": "8 Cu at 2.49 to 2.65 Å and 4 La (2 at 3.24 and 2 at 3.27 Å) [icosahedron]", "Cu3 and Cu6": "6 Cu at 2.48 to 2.77 Å and 4 La at 3.03 to 3.27 Å [2 more Cu at 3.13 to 3.21 Å]", "Cu4": "8 Cu at 2.53 to 2.65 Å and 4 La (1 at 3.11, 2 at 3.25 and 1 at 3.29 Å) [distorted icosahedron]", "Cu5": "5 Cu (2 at 2.46, 1 at 2.51 and 2 at 2.69 Å) and 5 La at 2.93 to 3.44 Å", "Cu7": "10 Cu at 2.41 to 2.59 Å and 2 La at 3.16 and 3.21 Å [icosahedron]", "Cu8": "8 Cu at 2.41 to 3.21 Å and 4 La (3 at 2.99 to 3.05 and 1 at 3.44 Å)"}, "lowest_mixture_of_other_formulas": [{"formula": "LaCu5", "space_group": "P6/mmm", "share_of_atoms": 0.8, "formation_energy_eV_per_atom": -0.137, "structure_is_from": "the Materials Project"}, {"formula": "LaCu2", "space_group": "P6/mmm", "share_of_atoms": 0.2, "formation_energy_eV_per_atom": -0.195, "structure_is_from": "the Materials Project"}], "energy_above_that_mixture_meV_per_atom": 8}, "measured": ["Measured at an unlisted temperature: a = 8.904 Å and c = 19.210 Å (Meyer-Liautaud et al., Journal of the Less-Common Metals 110, 81, 1985; COD 1524922). The relaxed volume is 2.1% smaller. In the measured cell, the relaxed fractional coordinates put every atom within 0.07 Å of its measured place.", "Measured: volume 16.92 Å³/atom (diffraction)."], "structure": {"cell": {"a": 8.851, "c": 19.038}, "sites": [["La", "2a", 0, 0, 0], ["La", "4e", 0, 0, 0.2061], ["La", "4f", 0, 0.5, 0.0508], ["La", "8i", 0.2449, 0, 0.3742], ["Cu", "8g", 0.2461, 0.2461, 0], ["Cu", "8h", 0.2444, 0.7444, 0.25], ["Cu", "8i", 0.156, 0, 0.5411], ["Cu", "8i", 0.2577, 0, 0.6692], ["Cu", "8i", 0.2813, 0, 0.0814], ["Cu", "8i", 0.3433, 0, 0.2103], ["Cu", "8i", 0.3573, 0, 0.794], ["Cu", "16j", 0.1633, 0.2367, 0.1214]], "relaxed_in": "r²SCAN", "before_relaxation": {"source": "a measured one from the Crystallography Open Database", "space_group": "I-4m2", "cell": {"a": 8.904, "c": 19.21}, "sites": [["La", "2a", 0, 0, 0], ["La", "4e", 0, 0, 0.206], ["La", "4f", 0, 0.5, 0.0525], ["La", "8i", 0.2447, 0, 0.3735], ["Cu", "8g", 0.247, 0.247, 0], ["Cu", "8h", 0.247, 0.747, 0.25], ["Cu", "8i", 0.155, 0, 0.5435], ["Cu", "8i", 0.256, 0, 0.6691], ["Cu", "8i", 0.287, 0, 0.0795], ["Cu", "8i", 0.342, 0, 0.2118], ["Cu", "8i", 0.3573, 0, 0.795], ["Cu", "16j", 0.1609, 0.235, 0.1202]]}}, "notes_on_the_results": {"notes": ["The relaxed crystal is itself among the listed phases, one from the Materials Project, and the Materials Project or the COD lists a sample in its space group.", "No lower state came from starting with parallel or opposed spins."]}, "run_times": {"relaxation_and_ground_state": ["The learned potential PET-MAD, first guess at the structure, which DFT may not use (45 atoms): 12 s on 4 vCPUs (Intel Xeon).", "r²SCAN single point, 11 runs (45 atoms): from 75 s (64 k-points, light settings) to 7.8 min (75 k-points, spin-polarised, light settings) on 4 vCPUs, summing to 38 min.", "r²SCAN single point, 2 runs (45 atoms): 5 s (147 k-points) and 5 s (75 k-points, spin-polarised, light settings) on one H100 GPU.", "r²SCAN single point, 4 runs (light settings): from 32 s (45 atoms, 75 k-points) to 3.4 min (45 atoms, 75 k-points, spin-polarised) on 16 vCPUs, summing to 6.5 min.", "r²SCAN relaxation (45 atoms, 75 k-points, 4 steps): 4.5 min on 4 vCPUs (Intel Xeon Platinum 8259CL).", "r²SCAN single point with band energies (45 atoms, 75 k-points, bands at 38 k-points): 4.6 min on 4 vCPUs (Intel Xeon 6975P-C).", "Together these used 4.9 vCPU-hours and 10 s of an H100."]}}